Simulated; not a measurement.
{"formula": "Li3AmBr6", "space_group": "C2", "property": "refractive index and optical absorption", "method": {"name": "r²SCAN+rVV10 by independent particles, moved to HSE06's gap, without excitons, local fields, phonons or spin–orbit coupling", "program": "dft", "known_error": "We have no test on magnets, and in our tests on 54 other crystals with direct gaps over 1.2 eV, it missed the refractive index measured below the gap by 3% on average."}, "notes": ["Spin–orbit coupling, which is left out, splits a partly filled f shell, and may change the gap and this spectrum markedly.", "The onsets share the error of HSE06's gap. We have no test on such magnets, and in our tests on four magnetic dioxides of actinides HSE06 missed the measured gap by 0.3 eV on average.", "Coordinates of k are in the reciprocal axes of the conventional cell.", "The remaining notes are on the crystal's structure and ground state.", "Nearly all the compounds of Am from which the hull is built are copies of like elements' compounds, so a missing competing phase is likelier than usual.", "A partly filled 5f shell has several states in r²SCAN, and a calculation can end in one that is up to 0.1 eV per atom above the lowest, with another gap and another ranking of the magnetic orders. In our tests against measurement, r²SCAN bound trivalent americium too weakly, by about 0.8 eV for each Am atom, and tetravalent by 0.4. So it can make americium divalent where it really isn't.", "The ground state's moments on americium are the spins alone, without the orbital moments that spin–orbit coupling brings. In trivalent americium, the usual kind, the orbital moment cancels the spin, so americium may really have no moment.", "r²SCAN puts the filled 5f levels of americium too high and the empty ones too low, so the real gap may be much wider than r²SCAN's, as it was by 1.5 to 2 eV in our tests of three dioxides.", "With spin–orbit coupling a gap in r²SCAN+rVV10 is usually too narrow, so it needn't be nearer the real one than the gap without.", "r²SCAN+rVV10 can choose the wrong magnetic order, or give one to a crystal that really has none."], "caution": "Some of these results are doubtful; see the notes after them.", "structure": {"cell": {"a": 6.919, "b": 12.053, "c": 6.721, "beta": 110.51}, "sites": [["Li", "2a", 0, 0, 0], ["Li", "2a", 0, 0.3394, 0], ["Li", "2b", 0, 0.5037, 0.5], ["Am", "2a", 0, 0.6696, 0], ["Br", "4c", 0.2451, 0.4953, 0.2537], ["Br", "4c", 0.2386, 0.1607, 0.2475], ["Br", "4c", 0.2411, 0.3436, 0.7602]], "relaxed_in": "r²SCAN+rVV10", "starting_structure": "a guess, made by putting other elements into another crystal's structure, with its cell estimated from like compounds, by learned potentials and a fit to DFT's volumes"}, "values": {"refractive_index_at_long_wavelengths": 1.82, "electronic_permittivity": 3.32, "refractive_index_at_589_nm": 1.87, "refractive_index_at_589_nm_by_polarisation": {"at 11° from c": 1.86, "along b": 1.88, "at 32° from a": 1.88}, "birefringence_at_long_wavelengths": 0.02, "birefringence_at_589_nm": 0.022, "abbe_number": null, "onset_of_direct_absorption_at_1_per_μm_eV": 2.57, "onset_above_band_gap_eV": 0.14, "onset_of_direct_absorption_at_10_per_μm_eV": 6.21, "direct_absorption_at_589_nm_per_μm": 0, "efficiency_of_an_ideal_solar_cell_0.5_μm_thick_by_direct_absorption_percent": 6.7}, "ground_state": {"method": "r²SCAN+rVV10", "program": "dft", "energy_above_hull_meV_per_atom": 27, "magnetic_order": "ferromagnetic", "kind_of_order_is_decided_in_this_method": false}, "notes_on_the_results": {"notes": ["Every transition is moved up by 1.99 eV, which makes the least direct gap 2.54 eV, as in HSE06. The band gap in HSE06 is 2.43 eV, and without phonons nothing is absorbed between the two.", "The transition across r²SCAN+rVV10's least direct gap, at the zone-boundary point k = (0, 0, 0.5), is forbidden or nearly so: its Kane energy 2|p|²/m is under 0.01 eV. No transition at that point up to 3.0 eV higher has a mean Kane energy of 1 eV.", "Some polarisation reaches 1 per μm at 2.55 eV, and at 2.64 eV all of them do, a spread of 0.09 eV. The first polarisation lies at 39° from a and the last at 26° from c, 83° apart.", "Up to 10 eV, the mean ε₂, smoothed by 0.1 eV, has 5 peaks, of which the lowest in energy and the most prominent are 0.44 at 2.7 eV, 0.55 at 3.9 eV, 2.1 at 7.0 eV and 3.8 at 8.7 eV.", "The mean index rises by 0.1115 from 656 to 486 nm, for an Abbe number of 7.8, which doesn't count, since the crystal absorbs at or near those wavelengths.", "Sunlight (AM1.5G) offers 7.1 mA/cm² above the band gap of 2.43 eV, of which a film 500 nm thick on a mirror, with no reflection at its front, absorbs 3.4 by direct transitions. With only the radiative loss of a perfect absorber with that gap, a film's efficiency would be 6.7%. That is as uncertain as the absorption near the edge.", "The shift exceeds the gap that it corrects, so the strength of the absorption near the edge is uncertain. Where that absorption is strong, the index is uncertain too, even at long wavelengths. In a magnet one shift for all transitions is crude, and those within an ion's own shell, which colour many such crystals, are missing. With Am, spin–orbit coupling could lower the edge by anything from almost nothing to about 1.2 eV, and no value from this spectrum is corrected for that. If p, d or f levels of Am form a band edge, spin–orbit coupling mixes them, which can brighten a weak or forbidden transition, though not one that parity forbids, and can shrink the spread between polarisations. r²SCAN+rVV10 misplaces the f levels of Am, so the transitions from or to them are unreliable.", "The remaining notes are on the crystal's structure and ground state.", "The magnetic order is undecided, since the lowest states are too close to rank with confidence.", "The gap depends on the order: in r²SCAN+rVV10 and on the same k-points, another state, with opposed spins and no net moment, has a gap that is 0.08 eV wider."]}, "run_times": {"this_property": ["HSE06 single point with band energies, 2 runs (10 atoms, 3×3×3 k-mesh, bands at 6 k-points, spin-polarised): 3.8 to 3.9 min each on 16 vCPUs (Intel Xeon).", "PBEsol+U single point, 2 runs (10 atoms, 12 k-points, spin-polarised): 11 to 19 s each on 4 vCPUs (Intel Xeon).", "PBEsol+U search for the lowest filling of the orbitals (10 atoms, 12 k-points, spin-polarised, light settings): 35 s on 4 vCPUs (Intel Xeon).", "r²SCAN+rVV10 single point with independent-particle optics, 2 runs (10 atoms, 180 k-points, spin-polarised): 90 s (1 k-point for the optics, 28 empty bands) and 7.2 min (60 empty bands, k·p interpolation between the k-points) on 16 vCPUs (Intel Xeon).", "Together these used 4.5 vCPU-hours."]}}